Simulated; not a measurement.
{"formula": "Mg0.733Ca0.267CN2", "space_group": "R-3m", "property": "random alloy", "of": {"alloy": "Mg1-xCaxCN2", "x": 0.267}, "method": {"name": "r²SCAN on a special quasirandom cell of 120 atoms, at 0 K and without the entropy of mixing; the gap is HSE06's without spin–orbit coupling, self-consistent on one k-point, plus what a dense mesh adds in the end members, and with degenerate band edges averaged", "program": "The DFT code, and icet 4.0 for the arrangement", "known_error": "In our tests on crystals other than halides to which it gave 4 to 6 eV, HSE06 missed 14 measured band gaps by 0.4 eV on average, nearly always too narrow, and 28 edges of absorption by as much, either way; in 15 alloys, mostly of tetrahedral semiconductors, its bowing was 0.2 eV off on average."}, "notes": ["A point with no name holds a band edge of an end member, and in the alloy may lie on a valley's slope.", "The distances are means over each shared site's 6 nearest atoms.", "The formation energy is relative to fcc Ca, hcp Mg, graphite and N₂ molecules.", "Our list of phases has no other structure of this formula, so none was compared.", "Coordinates of k are in the reciprocal axes of the conventional cell."], "structure": {"cell": {"a": 3.375, "c": 14.287}, "sites": [[{"Mg": 0.733, "Ca": 0.267}, "3a", 0, 0, 0], ["C", "3b", 0, 0, 0.5], ["N", "6c", 0, 0, 0.4146]], "relaxed_in": "r²SCAN", "starting_structure": "one between the relaxed MgCN2 and CaCN2, both begun in the structure of MgCN2, which is a calculated one from the Materials Project"}, "values": {"band_gap_eV": 5.15, "band_gap_with_spin_orbit_eV": 5.15, "gap_type": "indirect", "valence_top_at": "zone-boundary point k = (0, 0, 1.5)", "conduction_bottom_at": "zone-boundary point k = (0.5, 0, 0.5)", "least_direct_gap_at_the_points_calculated_eV": 5.8, "gaps_to_the_conduction_edge_at_other_points_eV": {"Γ": 5.18, "near k = (0.46, 0, 0.84)": 5.27}, "bowing_at_this_x_eV": -0.1, "end_members_gaps_in_this_structure_eV": {"MgCN2": 5.08, "CaCN2": 4.82}, "mixing_energy_meV_per_atom": 17.3, "interaction_parameter_eV_per_shared_site": 0.353, "formation_energy_eV_per_atom": -0.809, "density_g_per_cm3": 2.42, "volume_Å3_per_atom": 11.74, "volume_above_vegards_law_percent": -0.2, "mean_nearest_neighbour_distances_Å": {"Mg–N": 2.22, "Ca–N": 2.4}}, "ground_state": {"method": "r²SCAN", "program": "dft", "energy_above_hull_meV_per_atom": 17}, "notes_on_the_results": {"notes": ["The bowing is of the gap from zone-boundary point k = (0, 0, 1.5) to zone-boundary point k = (0.5, 0, 0.5), which is 5.08 eV in MgCN2 and 5.28 in CaCN2.", "The structure is the supercell's average, in MgCN2's symmetry, and the atoms lie up to 0.25 Å from its sites. A learned potential took the relaxation's first steps, and DFT finished it."]}, "run_times": {"this_property": ["r²SCAN single point, 6 runs (4 atoms): from 4 s (864 k-points) to 9 s (700 k-points) on 4 vCPUs, summing to 37 s.", "r²SCAN relaxation, 2 runs (4 atoms, 196 k-points, 6 steps): 4 to 6 s each on 4 vCPUs.", "r²SCAN relaxation (120 atoms, 2×2×2 k-mesh, 4 steps): 79 s on 16 vCPUs (AMD EPYC).", "r²SCAN single point with band energies, 7 runs (4 atoms): from 3 s (196 k-points, bands at 150 k-points) to 10 s (196 k-points, bands at 152 k-points) on 4 vCPUs, summing to 40 s.", "r²SCAN single point with band energies (120 atoms, 1 k-point, bands at 8 k-points): 37 s on 16 vCPUs (AMD EPYC).", "The learned potential PET-MAD, first guess at the structure, which DFT may not use (4 atoms): 12 s on 4 vCPUs (AMD EPYC).", "The learned potential PET-MAD, relaxations of the shaken end members, with the choice of their supercell (120 atoms): 71 s on 4 vCPUs (AMD EPYC).", "HSE06 single point with band energies, 4 runs (4 atoms, bands at 5 k-points): from 5 s (108 k-points) to 9 s (30 k-points) on 16 vCPUs (AMD EPYC), summing to 26 s.", "icet and the learned potential PET-MAD, search for a special quasirandom structure, and its relaxation to start DFT from (120 atoms): 48 s on 4 vCPUs (AMD EPYC).", "r²SCAN+SOC single point with band energies, 2 runs (4 atoms, 30 k-points, bands at 5 k-points): 8 s each on 4 vCPUs (AMD EPYC).", "HSE06 single point with unfolded bands (120 atoms, 1 k-point, bands at 4 k-points): 17 min on 16 vCPUs (AMD EPYC).", "Together these used 5.4 vCPU-hours.", "Its runs, timed or not, include those on its pure end members."]}}